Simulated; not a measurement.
{"formula": "Cs2NaBP2", "space_group": "C2/m", "property": "relaxed structure and formation energy", "method": {"name": "r²SCAN+rVV10", "program": "dft"}, "notes": ["A learned potential took the relaxation's first steps, and DFT finished it. No distortion of lower symmetry was looked for, except any that an order of spins or orbitals brings, so the crystal may be unstable against one.", "The hull is built from a list of measured and predicted phases of these elements, in the same method. Most of those were relaxed by a learned potential and then loosely by DFT, which in a few left the potential's cell as it was.", "A label such as Cs1 counts that element's sites, in the structure's order.", "Our list of phases has no other structure of this formula, so none was compared.", "The gap in r²SCAN+rVV10 is typically 20 to 30% too narrow, by our tests."], "values": {"formation_energy_eV_per_atom": -0.562, "energy_above_hull_meV_per_atom": 0, "cohesive_energy_eV_per_atom": 3.24, "band_gap_eV": 2.04, "gap_is_direct": false, "least_direct_gap_eV": 2.22, "density_g_per_cm3": 3.21, "volume_Å3_per_atom": 31.21, "magnetic_order": "none", "dimensions_of_bonding": 3, "is_polar": false, "nearest_neighbours_Å": {"B–P": 1.77, "Na–P": 2.9, "Cs–B": 3.36}, "neighbours": {"Cs1": "2 B at 3.36 Å, 6 P at 3.67 to 3.82 Å and 3 Cs (1 at 4.09 and 2 at 4.30 Å)", "Cs2": "2 B at 3.50 Å, 7 P (2 at 3.63, 1 at 3.88 and 4 at 3.92 Å), 4 Na (2 at 3.71, 1 at 3.79 and 1 at 3.87 Å) and 2 Cs at 4.30 Å", "Na": "4 P (1 at 2.90, 1 at 2.95 and 2 at 2.97 Å) and 4 Cs (2 at 3.71, 1 at 3.79 and 1 at 3.87 Å)", "B1 and B2": "2 P at 1.77 Å (180° apart) and 4 Cs at 3.36 to 3.50 Å", "P1": "1 B at 1.77 Å, 3 Na (1 at 2.95 and 2 at 2.97 Å) and 6 Cs (1 at 3.67, 1 at 3.88 and 4 at 3.92 Å)", "P2": "1 B at 1.77 Å, 1 Na at 2.90 Å and 7 Cs at 3.63 to 3.82 Å"}, "shortest_distances_of_other_pairs_Å": {"Na–Na": 3.91}, "lowest_mixture_of_other_formulas": [{"formula": "Cs3BP2", "space_group": "C2/c", "share_of_atoms": 0.5, "formation_energy_eV_per_atom": -0.593, "structure_is_from": "the Materials Project"}, {"formula": "CsNa2BP2", "space_group": "I4/mmm", "share_of_atoms": 0.5, "formation_energy_eV_per_atom": -0.526, "structure_is_from": "our own calculations"}], "energy_above_that_mixture_meV_per_atom": -2}, "structure": {"cell": {"a": 12.627, "b": 5.332, "c": 12.615, "beta": 118.12}, "sites": [["Cs", "4i", 0.0909, 0, 0.4021], ["Cs", "4i", 0.332, 0, 0.8198], ["Na", "4i", 0.3388, 0, 0.1234], ["B", "2a", 0, 0, 0], ["B", "2d", 0, 0.5, 0.5], ["P", "4i", 0.0899, 0, 0.9263], ["P", "4i", 0.3637, 0, 0.3638]], "relaxed_in": "r²SCAN+rVV10", "before_relaxation": {"source": "a calculated one from the Alexandria database", "space_group": "C2/m", "cell": {"a": 12.97, "b": 5.371, "c": 12.868, "beta": 118.91}, "sites": [["Cs", "4i", 0.0868, 0, 0.3996], ["Cs", "4i", 0.3309, 0, 0.8223], ["Na", "4i", 0.3399, 0, 0.1252], ["B", "2a", 0, 0, 0], ["B", "2d", 0, 0.5, 0.5], ["P", "4i", 0.0894, 0, 0.9295], ["P", "4i", 0.363, 0, 0.366]]}}, "notes_on_the_results": {"notes": ["Through its 4 P, Na shares edges with 2 Na, and corners with 2 Na (Na–P–Na 127°). That count leaves out Cs and B.", "The formation energy is relative to bcc Cs, bcc Na, α-rhombohedral B and black P (measured enthalpies usually start from red P or else from white P, which lies higher).", "No moments survive from a start with parallel spins.", "The band gap is indirect, from a point near k = (0.83, 0, −0.05) to the zone-boundary point k = (0.5, 0.5, −0.5). The least direct gap lies at the zone-boundary point k = (0.5, 0.5, −0.5). Here k is in the reciprocal axes of the conventional cell."], "on_the_method": {"known_error": "On compounds with a large volume per atom in our tests, it missed measured formation enthalpies by 0.06 eV per atom and volumes by 1.7% on average. Its competing phases and elements may have used any of our builds. Put on one zero, their energies agreed within 0.13 meV per atom in nine of ten, but about one magnetic run in fifty ended in another state."}}, "run_times": {"relaxation_and_ground_state": ["The learned potential PET-MAD, first guess at the structure, which DFT may not use (12 atoms): 9 s on 4 vCPUs (Intel Xeon).", "r²SCAN+rVV10 single point (12 atoms, 30 k-points, spin-polarised): 19 s on 4 vCPUs (Intel Xeon).", "r²SCAN+rVV10 single point (12 atoms, 120 k-points): 5 s on 16 vCPUs (AMD EPYC).", "r²SCAN+rVV10 relaxation (12 atoms, 30 k-points, 5 steps): 5 s on 16 vCPUs (Intel Xeon).", "r²SCAN+rVV10 single point with band energies (12 atoms, 30 k-points, bands at 78 k-points): 9 s on 16 vCPUs (AMD EPYC).", "r²SCAN+rVV10 single point with band energies (12 atoms, 30 k-points, bands at 18 k-points): 10 s on 4 vCPUs (AMD EPYC).", "Together these used 7.6 vCPU-minutes."]}}